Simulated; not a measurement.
{"formula": "Ca3Cr2Si3O12", "space_group": "Ia-3d", "property": "relaxed structure and ground state", "method": {"name": "B3LYP", "program": "dft", "in_general": "The crystal is relaxed with density functional theory in a plane-wave PAW code, using B3LYP, a hybrid functional that was fitted to molecules, with a fifth of exact exchange, with spin. DFT starts from a learned potential's guess (PET-MAD or PET-OMat) where that lies near the starting structure, and from the starting structure too where the guess goes far. A few collinear magnetic orders are tried wherever a moment survives, and the relaxation keeps the starting symmetry unless such an order lowers it. All this is at 0 K, for perfectly ordered crystals, without zero-point energy, spin–orbit coupling, a Hubbard U or long-range dispersion forces. Here r²SCAN relaxes each crystal first and searches its magnetic orders. B3LYP then relaxes it again on a coarser k-mesh, and its energy is corrected to the usual mesh by the change that r²SCAN shows between the two. In HSE06, where we tested it, that leaves an error of about 2 meV per atom in an insulator, and up to 20 in a metal. Where both functionals give a crystal no moments and a gap of over 0.15 eV, and r²SCAN shows that the coarser mesh displaces its structure, that is corrected in the same way."}, "values": {"volume_Å3_per_atom": 11.05, "density_g_per_cm3": 3.76, "formation_energy_eV_per_atom": -3.092, "band_gap_eV": 5.43, "least_direct_gap_eV": 5.43, "magnetic_order": "antiferromagnetic", "net_spin_moment_μB_per_formula_unit": 0.0, "largest_atomic_spin_moment_μB": 2.47}, "structure": {"cell": {"a": 12.091}, "sites": [["Ca", "24c", 0.125, 0, 0.25], ["Cr", "16a", 0, 0, 0], ["Si", "24d", 0.375, 0, 0.25], ["O", "96h", 0.0394, 0.0465, 0.6547]], "relaxed_in": "B3LYP", "starting_structure": "a measured one from the Crystallography Open Database", "before_relaxation": {"space_group": "Ia-3d", "cell": {"a": 11.997}, "sites": [["Ca", "24c", 0.125, 0, 0.25], ["Cr", "16a", 0, 0, 0], ["Si", "24d", 0.375, 0, 0.25], ["O", "96h", 0.0392, 0.0477, 0.6543]]}}, "measured": ["Measured at an unlisted temperature: a = 11.997 Å (Andrut and Wildner, Physics and Chemistry of Minerals, 2002; COD 9007149). The relaxed volume is 2.4% larger. In the measured cell, the relaxed fractional coordinates put every atom within 0.02 Å of its measured place."], "notes_on_the_results": {"notes": ["Relaxed Ca₃Cr₂Si₃O₁₂: space group Ia-3d, 80 atoms in the primitive cell, 11.05 Å³ per atom, 3.76 g/cm³", "Neighbours: Ca has 8 O (4 at 2.37 and 4 at 2.53 Å). Cr has 6 O at 2.01 Å [CrO₆ octahedron]. Si has 4 O at 1.65 Å [SiO₄ tetrahedron, angles 102 to 113°]. O has 1 Si at 1.65 Å, 1 Cr at 2.01 Å (Si–O–Cr 135°) and 2 Ca at 2.37 and 2.53 Å. The shortest Ca–Si distance is 3.02 Å, Ca–Cr 3.38 Å, Cr–Si 3.38 Å, Ca–Ca 3.70 Å and Si–Si 3.70 Å.", "Formation energy: −3.092 eV per atom, from fcc Ca (space group Fm-3m), antiferromagnetic bcc Cr (space group Im-3m), Si (space group Fd-3m) and O₂ molecules.", "Magnetism: antiferromagnetic, with no net moment. Spins are opposed in all of the Cr–Cr pairs at 5.24 Å and in none at 6.05 Å. The spins form alternating (100) layers, 3.0 Å apart. The moments within atomic spheres, whose radii are about 0.4 of each atom's shortest bond and so grow with it, are Cr ±2.47 μB. r²SCAN searched the magnetic orders from 15 collinear starts, and its best with opposed spins was then relaxed in B3LYP, as were parallel spins. In B3LYP it lies 1.3 meV per Cr below them. In r²SCAN itself, the best order with opposed spins lies 1.7 meV per Cr below parallel spins.", "r²SCAN had relaxed the crystal to 10.81 Å³ per atom.", "Band gap (B3LYP): 5.43 eV, direct, at H. On this structure r²SCAN's gap is 3.30 eV, and direct."]}, "run_times": {"this_calculation": ["The learned potential PET-OMat, first guess at the structure, which DFT may not use (80 atoms): 15 s on 4 vCPUs (Intel Xeon).", "r²SCAN single point, 22 runs (80 atoms, spin-polarised): from 9 s (2×2×2 k-mesh, light settings) to 76 s (4×4×4 k-mesh) on 16 vCPUs (AMD EPYC), summing to 9.6 min.", "r²SCAN single point (80 atoms, 2×2×2 k-mesh, light settings): 14 s on 4 vCPUs (AMD EPYC).", "r²SCAN relaxation (80 atoms, 3×3×3 k-mesh, spin-polarised, 5 steps): 29 s on 16 vCPUs (AMD EPYC).", "B3LYP single point, 3 runs (80 atoms, 2×2×2 k-mesh, spin-polarised): 37 to 83 s each on 32 vCPUs, summing to 2.9 min.", "PBEsol+U single point, 2 runs (80 atoms, 2×2×2 k-mesh, spin-polarised): 50 to 51 s each on 4 vCPUs (AMD EPYC).", "B3LYP single point, 2 runs (80 atoms, 2×2×2 k-mesh, spin-polarised): 3.8 to 5.3 min each on 32 vCPUs (AMD EPYC).", "B3LYP relaxation, 2 runs (80 atoms, 2×2×2 k-mesh, spin-polarised, 5 steps): 4.3 to 5.0 min each on 32 vCPUs (Intel Xeon).", "r²SCAN single point with band energies, 2 runs (80 atoms, 4×4×4 k-mesh, spin-polarised): 46 s (bands at 2 k-points) and 57 s (bands at 8 k-points) on 16 vCPUs (AMD EPYC).", "Together these used 15 vCPU-hours."]}}